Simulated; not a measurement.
{"formula": "CdP2", "space_group": "Pna2_1", "property": "point defect", "of": {"defect": "O on P's site", "site": ["P", "4a", 0.0065, 0.726, 0.1489]}, "method": {"name": "DD-RSH-CAM supercell at one k-point, with the atoms held where r²SCAN left them after a search in PBEsol, and corrected for its size", "program": "VASP 6.6.1, with our DFT code for the band gap and the permittivities, and pydefect 0.10.1 for the correction", "known_error": "Seventeen donors' levels were 0.19 eV from measured ones on average, but the six deeper than 0.1 eV were 0.4 off and the worst 1.7."}, "notes": ["Charges from +1 to −1 were calculated, in a supercell of 48 atoms whose images lie 10.9 Å apart. There, at one mean-value k-point, away from Γ, VASP relaxed eleven defect structures with PBEsol, and then, with r²SCAN, the best at each charge that the defect held. A relaxation stops, often at its first step in the second functional, once it is predicted to gain under 4 meV more in the first or 8 meV in the second, and that gain is counted. One that runs out of steps may have up to 50 meV left. The size correction (after Kumagai and Oba) uses a static permittivity of 10.4 to 11.0 by axis. Of two sites it is on the one that is lowest at a charge of +1, by 0.25 eV in PBEsol. Its other charges were started only there, and on another site its levels may differ.", "Only the nearest neighbours are listed, so longer bonds may be left out.", "The remaining notes are on the crystal's structure and ground state.", "The gap in r²SCAN is typically 20 to 30% too narrow, by our tests."], "caution": "Some of these results are doubtful; see the notes after them.", "values": {"host_band_gap_eV": 2.16, "stable_charges": [1, -1], "transition_levels": [{"charges": "+1/-1", "above_valence_band_eV": 1.19, "below_conduction_band_eV": 0.98}]}, "structure": {"cell": {"a": 9.931, "b": 5.434, "c": 5.202}, "sites": [["Cd", "4a", 0.1522, 0.1009, 0], ["P", "4a", 0.0065, 0.726, 0.1489], ["P", "4a", 0.12, 0.4409, 0.3456]], "relaxed_in": "r²SCAN", "starting_structure": "a measured one from the Crystallography Open Database"}, "ground_state": {"method": "r²SCAN", "program": "our DFT code", "energy_above_hull_meV_per_atom": 0, "magnetic_order": "none"}, "notes_on_the_results": {"notes": ["VASP then ran DD-RSH-CAM on three of the defect's structures and on the perfect cell, with the atoms held. Those are the states that were stable in r²SCAN or might become so, and the hybrid hasn't tested any other charge. The valence-band top is the perfect cell's highest level, moved by r²SCAN's step from its k-point to the true top, and the gap of 2.2 eV is DD-RSH-CAM's by our DFT code. DD-RSH-CAM's share of exact exchange falls from 100% at short range to 11% at long range, which is the inverse of the crystal's electronic permittivity, and is half way between at 0.4 Å.", "As the Fermi level rises through the gap, the defect's charge goes from +1 to −1. (+1/−1) lies 1.19 eV above the valence-band top and 0.98 eV below the conduction-band bottom. It takes more than one electron at once (negative U), and there the charge 0 lies 0.16 eV higher.", "Counting from the valence-band top, the study from r²SCAN's energies, in HSE06's gap of 2.1 eV, has (+1/0) at 1.01 eV; (0/−1) at 1.02 eV. That puts (+1/0) 1.10 eV and (0/−1) 1.09 eV below HSE06's conduction-band bottom.", "At a charge of +1, it has 2 P at 1.71 Å, where P had 2 P at 2.17 to 2.21 Å and 2 Cd at 2.59 to 2.62 Å, and lies 0.4 Å off the site. At a charge of −1, it has 1 P at 1.61 Å and 2 Cd at 2.35 to 2.42 Å, where P had 2 P at 2.17 to 2.21 Å and 2 Cd at 2.59 to 2.62 Å, and lies 0.9 Å off the site.", "At a charge of −1, DD-RSH-CAM leaves a force of 1.0 eV/Å, net of any in the perfect cell, on an atom, so that state might gain up to some tenths of an eV by relaxing.", "Another form of this crystal is 1 meV per atom lower, so this one may be unstable to a distortion that this supercell can't hold."]}, "run_times": {"this_property": ["Our DFT code, r²SCAN DFPT permittivity and Born charges with their ground state (12 atoms, 75 k-points, 75-point k-mesh for the density and further k-points of its own for the field's response): 22 s on 16 vCPUs (AMD EPYC).", "Our DFT code, RPA@r²SCAN dielectric matrix at one q-point with its ground state (12 atoms, 2 k-points, 1,171 empty bands, 150 eV screening cutoff): 24 s on 16 vCPUs (AMD EPYC).", "Our DFT code, DD-RSH-CAM single point (12 atoms, 54 k-points): 81 s on 16 vCPUs (AMD EPYC).", "Our DFT code, DD-RSH-CAM's screened stand-in single point with band energies (12 atoms, 54 k-points, bands at 8 k-points): 2.2 min on 16 vCPUs (AMD EPYC).", "Our DFT code, r²SCAN single point (12 atoms, 36 k-points): 11 s on 4 vCPUs (AMD EPYC).", "Our DFT code, HSE06 single point with band energies (12 atoms, 54 k-points, bands at 8 k-points): 2.1 min on 16 vCPUs (AMD EPYC).", "Our DFT code, r²SCAN single point with band energies (12 atoms, 64 k-points, bands at 4 k-points): 14 s on 4 vCPUs (AMD EPYC).", "Our DFT code, r²SCAN DFPT Γ-point phonons, permittivity and Born charges with their ground state (12 atoms, 75 k-points, 75-point k-mesh for the density and further k-points of its own for the field's response): 48 s on 16 vCPUs (AMD EPYC).", "pydefect, finite-size charge corrections, 12 runs: 2 s each on 4 vCPUs (AMD EPYC), summing to 24 s.", "Its runs, timed or not, include those on the perfect crystal, and the semilocal search for the defect's structures."]}}